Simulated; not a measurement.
{"formula": "ScZr3N", "space_group": "Pm-3m", "property": "surface energy and work function", "of": {"face": "(1 0 0)", "terminations": ["Zr2N, with ScZr at 2.28 Å beneath it as cut", "ScZr, with Zr2N at 2.28 Å beneath it as cut"]}, "method": {"name": "r²SCAN on a slab", "program": "dft", "known_error": "In our r²SCAN tests, work functions were 0.2 eV too low on average and up to 0.7 (37 faces of 16 crystals), and five elements' mean surface energies within 21% of measurement; compounds' are untested."}, "notes": ["The surface stress is rough: in our test on one face of a metal, it went from 0.8 to 1.9 N/m with the mesh and the thickness.", "The cut breaks 19.2 Sc–Zr (3.23 Å), 19.2 Zr–Zr (3.23 Å) and 4.8 Zr–N (2.28 Å) bonds per nm², for the two new faces together.", "The slab's two sides differ, so its energy and stress are their means, and any pair of numbers is in the order of the terminations.", "The slab is bare and stoichiometric. A learned potential (PET-OMat) chose its cut and starting positions, from which r²SCAN relaxed it, with its middle held. A reconstruction may have been missed, and no other thickness was tried."], "values": {"mean_surface_energy_J_per_m2": 1.58, "work_function_eV": [3.39, 3.26], "mean_tensile_surface_stress_averaged_over_directions_N_per_m": 2.7, "outer_atoms_move_out_from_slab_middle_A": [{"Zr": -0.06, "N": 0.15}, {"Sc": 0.02, "Zr": -0.18}]}, "structure": {"cell": {"a": 4.567}, "sites": [["Sc", "1a", 0, 0, 0], ["Zr", "3c", 0, 0.5, 0.5], ["N", "1b", 0.5, 0.5, 0.5]], "relaxed_in": "r²SCAN", "starting_structure": "a calculated one from the Alexandria database", "slab": {"atoms": 15, "thickness_A": 13.7, "surface_cell": {"a": 4.57, "b": 4.57, "gamma": 90.0}}}, "ground_state": {"method": "r²SCAN", "program": "dft", "energy_above_hull_meV_per_atom": 105, "magnetic_order": "none"}, "run_times": {"this_property": ["The learned potential PET-OMat, first guess at the structure, which DFT may not use (5 atoms): 10 s on 4 vCPUs (AMD EPYC).", "The learned potential PET-OMat, screening and relaxations of candidate slabs, 3 runs (at most 112 atoms): from 36 s (1 face) to 2.6 min (7 faces) on 16 vCPUs, summing to 3.9 min.", "r²SCAN relaxation in a fixed cell (15 atoms, 64 k-points, cell with vacuum, 5 steps): 28 s on 4 vCPUs (Intel Xeon 6975P-C).", "r²SCAN relaxation in a fixed cell (60 atoms, 24 k-points, cell with vacuum, 8 steps): 8 s on one H100 GPU.", "r²SCAN single point, 3 runs: from 20 s (5 atoms, 2,160 k-points) to 1.8 min (10 atoms, 1,125 k-points) on 4 vCPUs, summing to 2.9 min.", "r²SCAN single point (60 atoms, 45 k-points, cell with vacuum): 2.5 min on 16 vCPUs (Intel Xeon).", "r²SCAN relaxation in a fixed cell, 4 runs (cell with vacuum): from 31 s (30 atoms, 36 k-points, 6 steps) to 2.1 min (50 atoms, 24 k-points, 7 steps) on 16 vCPUs (AMD EPYC), summing to 4.6 min.", "r²SCAN single point, 5 runs: from 21 s (10 atoms, 1,134 k-points) to 1.7 min (50 atoms, 54 k-points, cell with vacuum) on 16 vCPUs (AMD EPYC), summing to 4.5 min.", "r²SCAN single point, 2 runs (5 atoms): 26 s (2,025 k-points) and 29 s (2,268 k-points) on 4 vCPUs (AMD EPYC).", "Together these used 4.4 vCPU-hours and 8 s of an H100.", "These runs were for 6 cuts of its faces together."]}}